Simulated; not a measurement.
{"formula": "CuGe2As3", "space_group": "Imm2", "property": "surface energy and work function", "of": {"face": "(0 1 1)", "terminations": ["As, with Ge at 1.34 Å beneath it as cut", "Cu, with As at 1.12 Å beneath it as cut"]}, "method": {"name": "r²SCAN on a slab", "program": "dft", "known_error": "In our r²SCAN tests, work functions were 0.2 eV too low on average and up to 0.7 (37 faces of 16 crystals), and five elements' mean surface energies within 21% of measurement; compounds' are untested."}, "notes": ["The surface stress is rough: in our test on one face of a metal, it went from 0.8 to 1.9 N/m with the mesh and the thickness.", "The cut breaks 7.7 Cu–As (2.37 Å) and 3.8 Ge–As (2.46 Å) bonds per nm², for the two new faces together.", "The slab's two sides differ, so its energy and stress are their means, and any pair of numbers is in the order of the terminations.", "The slab is bare and stoichiometric. A learned potential (PET-OMat) chose its cut and starting positions, from which r²SCAN relaxed it, with its middle held. A reconstruction may have been missed, and no other thickness was tried."], "caution": "Some of these results are doubtful; see the notes after them.", "structure": {"cell": {"a": 3.97, "b": 11.835, "c": 5.62}, "sites": [["Cu", "2a", 0, 0, 0], ["Ge", "4d", 0, 0.3362, 0.0214], ["As", "2b", 0, 0.5, 0.2801], ["As", "4d", 0, 0.1598, 0.2534]], "relaxed_in": "r²SCAN", "starting_structure": "a calculated one from the Alexandria database", "slab": {"atoms": 18, "thickness_A": 15.2, "surface_cell": {"a": 3.97, "b": 6.85, "gamma": 73.1}}}, "values": {"mean_surface_energy_J_per_m2": 0.79, "work_function_eV": [5.18, 4.58], "mean_tensile_surface_stress_averaged_over_directions_N_per_m": 2.4, "outer_atoms_move_out_from_slab_middle_A": [{"As": -0.15}, {"Cu": -0.76}]}, "ground_state": {"method": "r²SCAN", "program": "dft", "energy_above_hull_meV_per_atom": 6, "magnetic_order": "none"}, "notes_on_the_results": {"notes": ["Relaxing forms new As–As bonds of 2.51 Å.", "It moves As atoms by up to 1.2 Å, so the values are of a face that has rearranged, and may no longer end as it was cut.", "Another cut of this face gives 0.82 J/m², as the mean of its two sides.", "The remaining notes are on the crystal's structure and ground state.", "The crystal lies 6 meV per atom above another structure of this formula, one from Alexandria in space group Cc."]}, "run_times": {"this_property": ["The learned potential PET-OMat, first guess at the structure, which DFT may not use (6 atoms): 9 s on 4 vCPUs (Intel Xeon).", "The learned potential PET-OMat, screening and relaxations of candidate slabs, 3 runs (at most 112 atoms): from 49 s (1 face) to 5.4 min (14 faces) on 16 vCPUs (AMD EPYC), summing to 7.0 min.", "r²SCAN relaxation in a fixed cell, 4 runs (cell with vacuum): from 28 s (18 atoms, 70 k-points, 5 steps) to 88 s (36 atoms, 30 k-points, 6 steps) on 16 vCPUs, summing to 4.2 min.", "r²SCAN single point, 6 runs: from 30 s (18 atoms, 140 k-points, cell with vacuum) to 73 s (36 atoms, 70 k-points, cell with vacuum) on 16 vCPUs (AMD EPYC), summing to 4.7 min.", "r²SCAN single point, 2 runs (6 atoms): 85 s (1,280 k-points) and 2.1 min (1,456 k-points) on 4 vCPUs (AMD EPYC).", "Together these used 4.5 vCPU-hours.", "These runs were for 4 cuts of its faces together."]}}